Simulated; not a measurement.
{"formula": "Mg2SiSe4", "space_group": "Pnma", "property": "band gap under pressure", "method": {"name": "r²SCAN, from cells of slightly less and more volume with the shape and atoms relaxed, at 0 K", "program": "dft", "known_error": "In our tests of r²SCAN on nine mostly stiff crystals without moments, the gap's dE/d ln V was on average 1.0 eV from the measured one and its dE/dP 7 meV per GPa, though a soft crystal's error per GPa can be many times that."}, "notes": ["The remaining notes are on the crystal's structure and ground state.", "The gap in r²SCAN is typically 20 to 30% too narrow, by our tests."], "caution": "Some of these results are doubtful; see the notes after them.", "values": {"gap_slope_with_pressure_meV_per_GPa": -11.0, "gap_slope_with_log_volume_eV": 0.53, "least_direct_gap_slope_with_log_volume_eV": 0.53, "hydrostatic_bulk_modulus_GPa": 48.4}, "structure": {"cell": {"a": 13.405, "b": 7.831, "c": 6.254}, "sites": [["Mg", "4a", 0, 0, 0], ["Mg", "4c", 0.2318, 0.25, 0.4939], ["Si", "4c", 0.4111, 0.25, 0.9045], ["Se", "4c", 0.0677, 0.25, 0.7431], ["Se", "4c", 0.4076, 0.25, 0.2646], ["Se", "8d", 0.1673, 0.5212, 0.2491]], "relaxed_in": "r²SCAN", "starting_structure": "a calculated one from the Materials Project"}, "ground_state": {"method": "r²SCAN", "program": "dft", "energy_above_hull_meV_per_atom": 0, "band_gap_eV": 2.62, "magnetic_order": "none"}, "notes_on_the_results": {"notes": ["With 2% less and more volume (steps of 0.02 in ln V), and the shape and atoms relaxed, the pressure changes by +1.01 and −0.92 GPa, which is a bulk modulus of 48.4 GPa. Each 1% of volume changes a by 0.38%, b by 0.40% and c by 0.22%.", "The r²SCAN gap changes by −11 meV when squeezed and by +10 meV when stretched, so dE/d ln V is 0.53 eV and dE/dP is −11.0 meV per GPa.", "The gap stays direct, so the least direct gap has nearly the same slope.", "A slope of under 1 eV in the volume is within the method's error, so even its sign is unsure."]}, "run_times": {"this_property": ["r²SCAN relaxation in a fixed cell, 6 runs (28 atoms, 72 k-points): from 21 s (1 step) to 66 s (6 steps) on 16 vCPUs (AMD EPYC), summing to 4.5 min.", "r²SCAN single point with band energies, 3 runs (28 atoms, 18 k-points, bands at 33 k-points): 18 to 22 s each on 16 vCPUs (AMD EPYC), summing to 58 s.", "Together these used 87 vCPU-minutes."]}}